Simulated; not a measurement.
{"formula": "In4Sn3O12", "space_group": "P1", "property": "point defect", "of": {"defect": "interstitial H"}, "method": {"name": "DD-RSH-CAM supercell at one k-point, with the atoms held where r²SCAN left them after a search in PBEsol, and corrected for its size", "program": "VASP 6.6.1, with our DFT code for the band gap and the permittivities, and pydefect 0.10.1 for the correction", "known_error": "Hydrogen's levels were 0.13 eV from measured ones on average in eight semiconductors."}, "notes": ["Charges from +1 to −1 were calculated, in a supercell of 76 atoms whose images lie 9.5 Å apart. There, at one mean-value k-point, away from Γ, VASP relaxed eleven defect structures with PBEsol, and then, with r²SCAN, the best at each charge that the defect held. A relaxation stops, often at its first step in the second functional, once it is predicted to gain under 4 meV more in the first or 8 meV in the second, and that gain is counted. One that runs out of steps may have up to 50 meV left. The size correction (after Kumagai and Oba) uses a static permittivity of 15.9 to 19.7 by axis.", "VASP then ran DD-RSH-CAM on three of the defect's structures and on the perfect cell, with the atoms held. Those are the states that were stable in r²SCAN or might become so, and the hybrid hasn't tested any other charge. The valence-band top is the perfect cell's highest level, moved by r²SCAN's step from its k-point to the true top, and the gap of 3.8 eV is DD-RSH-CAM's by our DFT code. These values leave out spin–orbit coupling, which hardly changes the ground state's gap. DD-RSH-CAM's share of exact exchange falls from 100% at short range to 23% at long range, which is the inverse of the crystal's electronic permittivity, and is half way between at 0.3 Å.", "Only its likeliest places were calculated, so a lower one may have been missed. Only the nearest neighbours are listed, so longer bonds may be left out.", "The remaining notes are on the crystal's structure and ground state.", "The gap of an oxide of Zn, Cd, In or tetravalent Sn in r²SCAN is often half the real one."], "caution": "Some of these results are doubtful; see the notes after them.", "structure": {"cell": {"a": 6.184, "b": 6.242, "c": 6.273, "alpha": 99.47, "beta": 99.46, "gamma": 99.46}, "sites": [["In", "1a", 0, 0, 0], ["In", "1a", 0.0924, 0.5525, 0.2547], ["In", "1a", 0.5343, 0.2897, 0.18], ["In", "1a", 0.7058, 0.8153, 0.4666], ["Sn", "1a", 0.2558, 0.0831, 0.5444], ["Sn", "1a", 0.3968, 0.6902, 0.8627], ["Sn", "1a", 0.7922, 0.3746, 0.7243], ["O", "1a", 0.0781, 0.5859, 0.9063], ["O", "1a", 0.2159, 0.2647, 0.294], ["O", "1a", 0.3022, 0.7595, 0.5544], ["O", "1a", 0.3403, 0.0032, 0.9568], ["O", "1a", 0.4521, 0.373, 0.7511], ["O", "1a", 0.478, 0.6252, 0.1739], ["O", "1a", 0.574, 0.105, 0.4609], ["O", "1a", 0.7147, 0.7684, 0.8058], ["O", "1a", 0.8106, 0.2736, 0.0248], ["O", "1a", 0.8144, 0.4975, 0.4479], ["O", "1a", 0.9856, 0.1179, 0.6822], ["O", "1a", 0.9841, 0.8667, 0.2874]], "relaxed_in": "r²SCAN", "starting_structure": "a calculated one from the Materials Project"}, "values": {"host_band_gap_eV": 3.76, "stable_charges": [1, 0], "transition_levels": [{"charges": "+1/0", "above_valence_band_eV": 3.76, "below_conduction_band_eV": 0.0, "kind": "shallow donor"}]}, "ground_state": {"method": "r²SCAN", "program": "our DFT code", "energy_above_hull_meV_per_atom": 40, "magnetic_order": "none"}, "notes_on_the_results": {"notes": ["As the Fermi level rises through the gap, the defect's charge goes from +1 to 0. (+1/0) is shallow: no deeper state of its electron was found, and a hydrogen-like model with a calculated band mass of 0.2 free-electron masses binds it by under 0.01 eV. No negative state was found to be stable in the gap.", "Counting from the valence-band top, the study from r²SCAN's energies, in HSE06's gap of 2.7 eV, has (+1/0) shallow, under 0.01 eV from the conduction-band bottom by a hydrogen-like model.", "At a charge of +1, it has 1 O at 0.98 Å.", "In DD-RSH-CAM some of the charge is in a band at a charge of 0, so that state is left out.", "These further numbers aren't settled. A state at a charge of 0 isn't counted, since some of the charge is in a band. If it is counted, then by DD-RSH-CAM's own states, at +1, 0 and −1, (+1/0) lies 0.66 eV inside the conduction band. The energy of so spread an electron depends on the cell. At its one k-point, the perfect crystal's lowest empty level lies 1.16 eV above the conduction-band bottom, and the electron gains up to 0.41 eV by exchange with itself.", "A shallow level's depth isn't the hybrid's own, since the model takes its mass and permittivity from the study in r²SCAN. In our tests on nine oxides of Zn, Cd or main-group metals, DD-RSH-CAM's gap was always wider than the measured one, by 0.7 eV on average. So this gap may be too wide, and levels may lie nearer one edge or both than is given.", "Another form of this crystal is 1 meV per atom lower, so this one may be unstable to a distortion that this supercell can't hold."]}, "run_times": {"this_property": ["Our DFT code, r²SCAN DFPT permittivity and Born charges with their ground state (19 atoms, 75 k-points, further k-points of its own for the field's response): 3.7 min on 16 vCPUs (AMD EPYC).", "Our DFT code, RPA@r²SCAN dielectric matrix at one q-point with its ground state (19 atoms, 2 k-points, 964 empty bands, 150 eV screening cutoff): 21 s on 16 vCPUs (AMD EPYC).", "Our DFT code, DD-RSH-CAM single point (19 atoms, 48 k-points): 3.8 min on 16 vCPUs (AMD EPYC).", "Our DFT code, DD-RSH-CAM's screened stand-in single point with band energies (19 atoms, 48 k-points, bands at 1 k-point): 3.6 min on 16 vCPUs (AMD EPYC).", "Our DFT code, r²SCAN single point (19 atoms, 48 k-points): 17 s on 4 vCPUs (AMD EPYC).", "Our DFT code, HSE06 single point with band energies (19 atoms, 48 k-points, bands at 1 k-point): 2.6 min on 16 vCPUs (AMD EPYC).", "Our DFT code, r²SCAN single point with band energies (19 atoms, 100 k-points, bands at 4 k-points): 13 s on 16 vCPUs (AMD EPYC).", "Our DFT code, r²SCAN DFPT Γ-point phonons, permittivity and Born charges with their ground state (19 atoms, 75 k-points, further k-points of its own for the field's response): 5.1 min on 16 vCPUs (AMD EPYC).", "pydefect, finite-size charge corrections, 13 runs: 2 s each on 4 vCPUs, summing to 26 s.", "Its runs, timed or not, include those on the perfect crystal, and the semilocal search for the defect's structures."]}}